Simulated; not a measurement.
{"formula": "AcZrRuO6", "space_group": "P312", "property": "effective masses", "method": {"name": "r²SCAN without spin–orbit coupling or phonons, as the bare bands' conductivity masses, averaged over each edge's carriers at 300 K", "program": "The DFT code and BoltzTraP2 26.3.1"}, "notes": ["A carrier's mass is the harmonic mean over directions.", "The distance to the next band is the least at one k-point, among the states within 0.1 eV of the edge.", "Spin–orbit coupling on its heavy atoms can change the masses markedly.", "The moments are held in their order, which a real crystal may have lost at 300 K. Another order, even of nearly the same energy, can halve or double a heavy mass.", "Values are capped at 50 mₑ. A heavier mass is only rough, and the interpolation's noise can make it far too light.", "The remaining notes are on the crystal's structure and ground state.", "The magnetic orders were compared without spin–orbit coupling, which is strong on Ru, and can change which is lowest.", "r²SCAN can choose the wrong magnetic order, or give one to a crystal that really has none."], "caution": "Some of these results are doubtful; see the notes after them.", "values": {"electron_mass_mₑ": 8.6, "electron_masses_by_direction_mₑ": {"in the ab plane": 5.8, "along c": "over 50"}, "electron_density_of_states_mass_mₑ": 6.6, "effective_density_of_conduction_states_at_300_K_per_cm3": 4.2e+20, "distance_to_the_next_conduction_band_of_its_spin_eV": 0.12, "hole_mass_mₑ": 10, "hole_masses_by_direction_mₑ": {"in the ab plane": 8.3, "along c": 18}, "hole_density_of_states_mass_mₑ": 13, "effective_density_of_valence_states_at_300_K_per_cm3": 1.1e+21, "distance_to_the_next_valence_band_of_its_spin_eV": 0.01}, "structure": {"cell": {"a": 5.355, "c": 5.355}, "sites": [["Ac", "1a", 0, 0, 0], ["Zr", "1d", "1/3", "2/3", 0.5], ["Ru", "1f", "2/3", "1/3", 0.5], ["O", "6l", 0.3811, 0.0188, 0.7079]], "relaxed_in": "r²SCAN", "starting_structure": "a calculated one from the Alexandria database"}, "ground_state": {"method": "r²SCAN", "program": "dft", "energy_above_hull_meV_per_atom": 25, "magnetic_order": "antiferromagnetic"}, "notes_on_the_results": {"notes": ["Electrons: 5.82 mₑ in the ab plane and 300 along c, with a harmonic mean of 8.65. Their density-of-states mass, with all bands and valleys, is 6.59 mₑ. At the edge's own wavevector, the next band of its spin lies 0.25 eV higher. Among the states within 0.1 eV of the edge, that vertical distance falls to about 0.12 eV.", "The gap of these bands, 1.60 eV, is well under HSE06's, 2.90, so their edges may be other states than the real ones, or have other shapes.", "The magnetic cell is twice as large as the crystal's primitive cell. That folds the bands, so the next band can be the same one, brought from another wavevector.", "The remaining notes are on the crystal's structure and ground state.", "Without a U, the gap in r²SCAN of a compound with moments on an open d shell can be several times too narrow."], "on_the_method": {"known_error": "We have no test on magnets or on bands as narrow as its electrons' and holes', whose masses depend strongly on the functional, and whose real carriers often hop as small polarons."}}, "run_times": {"this_property": ["r²SCAN single point with band energies, 5 runs (18 atoms, 196 k-points, spin-polarised): from 23 s (bands at 1 k-point) to 4.3 min (bands at 320 k-points) on 16 vCPUs (Intel Xeon), summing to 10 min.", "BoltzTraP2, band interpolation and Boltzmann transport (18 atoms, 12 bands, 151 irreducible k-points): 6 s on 4 vCPUs (AMD EPYC).", "Together these used 2.7 vCPU-hours."]}}